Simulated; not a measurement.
{"formula": "Rb2SrBr4", "space_group": "Pbam", "property": "electric field gradients and quadrupole couplings", "method": {"name": "r²SCAN+rVV10", "program": "dft", "known_error": "In our tests on 74 crystals, 83 quadrupole couplings of various elements lay typically 10% from the measured ones, and within 25% four times in five, though small ones can be far off."}, "notes": ["The gradients are for atoms at rest. Vzz is the tensor's principal value of largest size. A coupling is the size of eQVzz/h, for the isotope's tabulated quadrupole moment Q (Stone, IAEA, INDC(NDS)-0833, 2021). A site's number counts its element's sites in the structure's order.", "The remaining notes are on the crystal's structure and ground state.", "The gap of a halide in r²SCAN+rVV10 is typically 25 to 35% too narrow, by our tests."], "caution": "Some of these results are doubtful; see the notes after them.", "values": {"sites": {"Rb": {"Vzz_1e21_V_per_m2": -2.27, "asymmetry": 0.99, "isotope": "87Rb", "quadrupole_coupling_size_MHz": 7.34, "highest_NQR_line_MHz": 4.23}, "Sr": {"Vzz_1e21_V_per_m2": 3.67, "asymmetry": 0.87, "isotope": "87Sr", "quadrupole_coupling_size_MHz": 27.1, "highest_NQR_line_MHz": 4.22}, "Br1": {"Vzz_1e21_V_per_m2": -3.7, "asymmetry": 0.55, "Vzz_axis": "along b", "isotope": "79Br", "quadrupole_coupling_size_MHz": 27.6, "highest_NQR_line_MHz": 14.5}, "Br2": {"Vzz_1e21_V_per_m2": 1.58, "asymmetry": 0.63, "Vzz_axis": "at 12° to its shortest bond (to Sr)", "isotope": "79Br", "quadrupole_coupling_size_MHz": 11.8, "highest_NQR_line_MHz": 6.29}}}, "structure": {"cell": {"a": 8.459, "b": 13.444, "c": 4.723}, "sites": [["Rb", "4g", 0.0806, 0.3194, 0], ["Sr", "2b", 0, 0, 0.5], ["Br", "4g", 0.2225, 0.052, 0], ["Br", "4h", 0.138, 0.7951, 0.5]], "relaxed_in": "r²SCAN+rVV10", "starting_structure": "a calculated one from the Alexandria database"}, "ground_state": {"method": "r²SCAN+rVV10", "program": "dft", "energy_above_hull_meV_per_atom": 12, "magnetic_order": "none"}, "notes_on_the_results": {"notes": ["By Löwdin's projections, Br1's p orbital along the axis of Vzz holds 1.89 electrons, and the two across it 1.85 each on average; Br2's p orbital along the axis of Vzz holds 1.87 electrons, and the two across it 1.90 each on average. These counts move charge from anions to cations, so they compare only between sites with like neighbours, and to about 0.03 electron. In our tests an imbalance of under 0.2 electron followed the gradient poorly.", "Where the asymmetry is near 1, Vzz's sign and axis say little."]}, "run_times": {"this_property": ["r²SCAN+rVV10 single point with electric field gradients (14 atoms, 72 k-points): 34 s on 4 vCPUs (Intel Xeon).", "r²SCAN+rVV10 single point (14 atoms, 72 k-points): 46 s on 4 vCPUs (Intel Xeon).", "Together these used 5.3 vCPU-minutes."]}}